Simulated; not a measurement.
{"formula": "Ni2RhPt", "space_group": "P4/mmm", "property": "relaxed structure and formation energy", "method": {"name": "r²SCAN", "program": "dft", "known_error": "On magnetic metals in our tests, it missed measured formation enthalpies by 0.08 eV per atom and volumes by 2% on average. Its competing phases and elements may have used any of our builds. Put on one zero, their energies agreed within 0.13 meV per atom in nine of ten, but about one magnetic run in fifty ended in another state."}, "notes": ["A learned potential took the relaxation's first steps, and DFT finished it. No distortion of lower symmetry was looked for, except any that an order of spins or orbitals brings, so the crystal may be unstable against one.", "The values with spin–orbit coupling rest on a further run, with no atom moved and the spins started along c. All the others leave it out.", "The hull is built from a list of measured and predicted phases of these elements, in the same method. Most of those were relaxed by a learned potential and then loosely by DFT, which in a few left the potential's cell as it was.", "In our tests the cohesive energies of 22 transition metals missed by 0.4 eV per atom on average, and a compound carries its elements' errors in proportion.", "The states at the Fermi level are averaged over about 0.1 eV.", "The formation energy is relative to ferromagnetic fcc Ni, fcc Rh and fcc Pt.", "The magnetic orders were compared without spin–orbit coupling, which is strong on Rh, and can change which is lowest.", "r²SCAN can give a metal moments that are too large, or that the real one lacks, and can choose the wrong order."], "values": {"formation_energy_eV_per_atom": -0.046, "energy_above_hull_meV_per_atom": 32, "cohesive_energy_eV_per_atom": 5.15, "band_gap_eV": 0.0, "states_at_fermi_level_per_eV_per_atom": 1.09, "unenhanced_sommerfeld_coefficient_mJ_per_K2_per_mol_of_atoms": 2.57, "density_g_per_cm3": 13.48, "volume_Å3_per_atom": 12.8, "magnetic_order": "ferromagnetic", "kind_of_order_is_decided_in_this_method": true, "net_moment_μB_per_formula_unit": 3.11, "formation_energy_with_spin_orbit_eV_per_atom": -0.042, "band_gap_with_spin_orbit_eV": 0.0, "states_at_fermi_level_with_spin_orbit_per_eV_per_atom": 1.12, "dimensions_of_bonding": 3, "is_polar": false, "nearest_neighbours_Å": {"Ni–Rh": 2.58, "Ni–Pt": 2.63}, "neighbours": {"Ni": "4 Rh at 2.58 Å, 4 Pt at 2.63 Å and 4 Ni at 2.67 Å [cuboctahedron]", "Rh": "8 Ni at 2.58 Å and 4 Rh at 2.67 Å [cuboctahedron]", "Pt": "8 Ni at 2.63 Å and 4 Pt at 2.67 Å [cuboctahedron]"}, "shortest_distances_of_other_pairs_Å": {"Rh–Pt": 3.6}, "lowest_mixture_of_other_formulas": [{"formula": "Ni3Pt", "space_group": "Pm-3m", "share_of_atoms": 0.5, "formation_energy_eV_per_atom": -0.09, "structure_is_from": "the Materials Project"}, {"formula": "NiPt", "space_group": "P4/mmm", "share_of_atoms": 0.25, "formation_energy_eV_per_atom": -0.132, "structure_is_from": "the Materials Project"}, {"formula": "Rh", "share_of_atoms": 0.25}], "energy_above_that_mixture_meV_per_atom": 32}, "structure": {"cell": {"a": 2.665, "c": 7.206}, "sites": [["Ni", "2g", 0, 0, 0.2449], ["Rh", "1c", 0.5, 0.5, 0], ["Pt", "1d", 0.5, 0.5, 0.5]], "relaxed_in": "r²SCAN", "before_relaxation": {"source": "a calculated one from the Alexandria database", "space_group": "P4/mmm", "cell": {"a": 2.685, "c": 7.29}, "sites": [["Ni", "2g", 0, 0, 0.2447], ["Rh", "1c", 0.5, 0.5, 0], ["Pt", "1d", 0.5, 0.5, 0.5]]}}, "notes_on_the_results": {"notes": ["Another structure of this formula, one built by analogy with a form of Mn₂RhPt, in space group Fm-3m, lies 63 meV per atom above the crystal."]}, "run_times": {"relaxation_and_ground_state": ["The learned potential PET-OMat, first guess at the structure, which DFT may not use (4 atoms): 10 s on 4 vCPUs (AMD EPYC).", "r²SCAN single point, 18 runs: from 6 s (4 atoms, 588 k-points, light settings) to 49 s (8 atoms, 400 k-points, spin-polarised, light settings) on 4 vCPUs (Intel Xeon), summing to 5.0 min.", "r²SCAN single point, 3 runs (spin-polarised): from 14 s (16 atoms, 192 k-points, light settings) to 27 s (8 atoms, 2,028 k-points) on 16 vCPUs (Intel Xeon), summing to 64 s.", "r²SCAN relaxation (4 atoms, 726 k-points, spin-polarised, 6 steps): 25 s on 4 vCPUs (Intel Xeon).", "r²SCAN relaxation, 4 runs (spin-polarised, 5 steps): from 15 s (8 atoms, 392 k-points) to 21 s (8 atoms, 396 k-points) on 16 vCPUs (Intel Xeon), summing to 70 s.", "r²SCAN single point (8 atoms, 294 k-points, spin-polarised, light settings): 43 s on 4 vCPUs (Intel Xeon).", "r²SCAN single point (8 atoms, 400 k-points, spin-polarised, light settings): 20 s on 16 vCPUs (Intel Xeon).", "r²SCAN single point with band energies (4 atoms, 4,056 k-points, bands at 355 k-points, spin-polarised): 15 s on 16 vCPUs (Intel Xeon).", "r²SCAN single point with density of states (4 atoms, 3,200 k-points, spin-polarised): 19 s on 16 vCPUs (Intel Xeon).", "r²SCAN+SOC single point with density of states (4 atoms, 3,200 k-points): 52 s on 16 vCPUs (Intel Xeon).", "Together these used 89 vCPU-minutes."]}}